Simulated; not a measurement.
{"step": "Ru(PhEt)(chd)* + O* → Ru(cyclo[CH2CHCHCHCHCH])(PhEt)* + OH*", "abbreviations": {"PhEt": "ethylbenzene, C8H10", "chd": "1,3-cyclohexadiene, C6H8"}, "face": "Ru(0001)", "about": "Part of a network of reactions for the thermal atomic layer deposition of Ru on itself. The slab was cut from the crystal at rev-vdW-DF2's lattice (a = 2.711, c = 4.276 Å), and is 6.4 Å thick, with its lowest 50% of atoms held. In rev-vdW-DF2's tests of this slab with Cl, CO and an adatom, a finer k-mesh than the energies' moved an energy of adsorption by up to 0.01 eV (0.5%), a wider cell (where the site was the same) by 0.01 eV (0.6%), and more held layers by 0.07 eV (3.3%), where the percentages are of those energies' mean size.", "method": "Plane-wave PAW DFT in our DFT code. rev-vdW-DF2 made the structures and vibrations, from starts that learned potentials proposed, and r²SCAN+rVV10, optB88-vdW and RPBE are single points on those structures. optB88-vdW is close kin to rev-vdW-DF2, so their agreement shows little, and RPBE has no dispersion, so it binds large fragments too weakly. A star marks what is adsorbed. Each fragment is alone in its cell on a clean face, where a film that grows is crowded and rough. Energies are electronic, with no zero-point energy unless they say so. The slab is Ru100, with its lowest 50 atoms held, in a cell of 1.59 nm² by 27.5 Å, with a dipole correction. Its k-mesh is 2×2 shifted for structures and 3×3 shifted for energies, which are extrapolated from a Gaussian smearing of 0.2 eV. Each energy had a search for lower electronic states. rev-vdW-DF2's also tested for a magnet, and the other methods have spin only where it found one. Wavenumbers are with the slab held still, so by the reduced mass the stretch of a bond to one of its atoms is too low, by up to about half where that atom is much the lighter. Reactants and products are each at their lowest found, and apart, from runs that aren't among those timed here. For a metal complex that any cycle doses, a whole silane, H2, O2, O3 and N2O, that is only among the forms in which it lands from the gas. Atoms count as bonded within 1.22 times the sum of their covalent radii plus 0.1 Å, and hollows of different stacking aren't told apart.", "search": "The learned potential PET-MAD began 18 scans and 40 guesses with the bonds half made, and refined the lowest, which it also tried at 24 other places. Another learned potential climbed from 32 copies of the lowest tops. DFT tried 4 of the lowest paths, and a lower one may exist. Moves between sites and conformers are taken to be faster than the step. One calculator jumped between all these structures, which is the likely cause of any warning on its trajectory's energy.", "known_errors": ["Against 15 barriers of small molecules on Ru, Rh, Ir and NiAl, derived from measurements (three are those of functionals that match molecular beams, one of them RPBE), the mean absolute error was 0.41 eV (46% of the mean size) in rev-vdW-DF2, 0.50 (55%) in r²SCAN+rVV10, 0.35 (39%) in optB88-vdW and 0.16 (18%) in RPBE. On average rev-vdW-DF2 put the 7 from the gas 0.56 eV (77%) too low, the 5 splittings on the surface 0.29 eV (31%) too low and the 3 recombinations 0.28 eV (22%) too high. In rev-vdW-DF2, 29 differences between them of over 0.2 eV (0.87 on average) were 58% off, and 86% had the right sign. So rev-vdW-DF2 missed our pass mark (0.2 eV and 25%, with differences under 50% off and 85% right in sign). RPBE met it. Trends between faces are barely tested. No measured case had a halogen, a precursor or a large ligand, or was on Mo or a silicide.", "In all 26 whole reactions that were checked against tabulated enthalpies (of metal halides, carbonyls and RuO₄), all four methods put the way from the gaseous precursor to the film too far uphill, by a mean 1.6 to 1.9 eV a molecule (47% to 57% of the mean size). Their spread doesn't show this error, and how it's shared among the steps is unknown.", "A random 162 steps were searched again on PET-MAD alone, about three times as hard and from another seed. In rev-vdW-DF2 its top was over 0.1 eV lower (about 14% of a typical barrier) in 24, and that much higher in 11. Only 10 of the lower ones were converged saddles that lead to the products, and those were at most 0.5 eV lower.", "As a test of the program alone, VASP made r²SCAN+rVV10 single points on the same structures for 1099 steps of smaller fragments without spin. Its barriers differed from our DFT code's by a mean 0.004 eV (0.6% of their mean size), and by at most 0.03."], "outcome": "The top is a saddle that was converged on DFT's forces, with a negative curvature along its mode. DFT relaxations from its two sides gave the structures before and after it. Those could stop at 0.05 eV/Å, so either may be a shelf and no true minimum.", "top_above_the_reactants_eV": {"rev-vdW-DF2": 2.03, "r²SCAN+rVV10": 2.18, "optB88-vdW": 1.97, "RPBE": 1.93, "range": "0.25 eV, 12% of their mean size (0.21 eV without RPBE)"}, "reaction_energy_eV": {"r²SCAN+rVV10": -1.69, "optB88-vdW": -1.26, "RPBE": -0.2, "signs": "agree"}, "rates": {"about": "By transition-state theory, at kT/h over the highest in free energy of the top and the two sides, with no tunnelling, diffusion or count of equivalent paths. Where two fragments meet, a constant is per site, and is to be multiplied by both coverages. The adsorbate's atoms vibrate harmonically on a rigid slab, with imaginary modes and those under 50 cm⁻¹ raised to that, which understates the entropy of what is loosely bound.", "°C": [200, 300, 400], "forward": {"rev-vdW-DF2_zero_point_change_to_the_top_eV": -0.17, "rev-vdW-DF2_prefactor_over_the_top_at_300_°C_per_s": "8.3e+12", "log10_rate_constant_per_s": {"rev-vdW-DF2": [-7.0, -3.4, -1.0], "r²SCAN+rVV10": [-8.5, -4.7, -2.1], "optB88-vdW": [-6.4, -3.0, -0.5], "RPBE": [-5.9, -2.6, -0.2], "range": [2.6, 2.1, 1.9], "range_without_RPBE": [2.1, 1.7, 1.6]}}, "backward": {"rev-vdW-DF2_zero_point_change_to_the_top_eV": 0.0, "rev-vdW-DF2_prefactor_over_the_top_at_300_°C_per_s": "2.6e+13", "log10_rate_constant_per_s": {"rev-vdW-DF2": [-23.9, -17.4, -12.8], "r²SCAN+rVV10": [-27.8, -20.6, -15.5], "optB88-vdW": [-21.0, -15.0, -10.8], "RPBE": [-9.3, -5.3, -2.6], "range": [18.5, 15.3, 12.9], "range_without_RPBE": [6.8, 5.6, 4.7]}}}, "in_rev-vdW-DF2": {"apart": {"Ru(PhEt)(chd)*": "C to 1 Ru (×4)", "O*": "O to 3 Ru", "Ru(cyclo[CH2CHCHCHCHCH])(PhEt)*": "Ru to 4 Ru; H to 1 Ru (×2); C to 1 Ru (×7); C to 2 Ru", "OH*": "O to 3 Ru"}, "along_the_path": {"before": {"eV_against_the_top_on_the_structures_mesh": -1.38, "parting_C29–H30_Å": 1.1, "forming_H30–O34_Å": 2.34, "bonded": "C to 2 Ru; H to 1 Ru; O to 3 Ru"}, "top": {"eV_against_the_top_on_the_structures_mesh": 0.0, "parting_C29–H30_Å": 1.61, "forming_H30–O34_Å": 1.08, "bonded": "C to 1 Ru; C to 2 Ru; H to 1 Ru; O to 3 Ru"}, "after": {"eV_against_the_top_on_the_structures_mesh": -0.52, "parting_C29–H30_Å": 2.85, "forming_H30–O34_Å": 0.97, "bonded": "C to 1 Ru; C to 2 Ru; H to 1 Ru; O to 3 Ru"}}, "at_the_top": {"bonds_to_the_slab_Å": {"C20–Ru(s)": [2.37], "C22–Ru(s)": [2.36, 2.38], "H23–Ru(s)": [1.86], "O34–Ru(s)": [2.1, 2.11, 2.21]}, "own_bonds_Å": {"C2–C6": 1.52, "Ru1–C9": 2.26, "C6–C9": 1.51, "Ru1–C10": 2.23, "C9–C10": 1.42, "Ru1–C12": 2.23, "C10–C12": 1.43, "Ru1–C14": 2.22, "C12–C14": 1.42, "Ru1–C16": 2.19, "C14–C16": 1.43, "Ru1–C18": 2.21, "C9–C18": 1.43, "C16–C18": 1.42, "Ru1–C20": 2.19, "Ru1–C22": 2.18, "C20–C22": 1.5, "C22–H23": 1.18, "Ru1–C24": 2.22, "C22–C24": 1.48, "C24–C26": 1.52, "C26–C29": 1.5, "Ru1–C32": 2.32, "C20–C32": 1.45, "C29–C32": 1.42}, "bader_charge_e": -0.58, "bader_charges_e": {"Ru1": 0.67, "C2": 0.02, "C6": 0.05, "C9": -0.04, "C10": -0.09, "C12": -0.08, "C14": -0.08, "C16": -0.08, "C18": -0.08, "C20": -0.21, "C22": -0.28, "C24": -0.2, "C26": 0.04, "C29": -0.11, "C32": -0.09, "O34": -1.01}, "work_function_eV": {"clean": 5.29, "with_it": 3.68}, "d_band_centre_of_the_bonded_atoms_when_clean_eV": -1.46, "largest_move_of_a_slab_atom_Å": 0.07, "wavenumbers_cm-1": "503i 34 43 50 65 77 88 96 120 139 169 174 206 227 239 262 279 297 316 330 335 342 398 408 428 451 466 474 524 529 547 599 603 608 734 744 748 754 775 794 804 832 857 866 874 903 907 912 929 950 964 964 977 995 1001 1015 1054 1056 1066 1110 1128 1133 1135 1162 1170 1222 1247 1260 1270 1291 1322 1333 1360 1364 1372 1377 1388 1399 1401 1434 1437 1448 1474 1495 1716 2087 2547 2845 2921 2932 2949 2970 2993 2999 3019 3048 3053 3063 3090 3093 3106 3111", "structure_Å": "Ru1 0.00 0.00 4.01; C2 3.26 -2.52 3.88; H3 3.42 -1.50 3.48; H4 3.85 -3.20 3.25; H5 3.69 -2.56 4.90; C6 1.79 -2.92 3.86; H7 1.45 -2.99 2.80; H8 1.67 -3.94 4.26; C9 0.84 -2.01 4.59; C10 1.26 -1.03 5.53; H11 2.33 -0.88 5.71; C12 0.32 -0.19 6.20; H13 0.68 0.58 6.88; C14 -1.06 -0.31 5.93; H15 -1.78 0.36 6.41; C16 -1.50 -1.27 4.98; H17 -2.56 -1.33 4.70; C18 -0.56 -2.11 4.32; H19 -0.91 -2.81 3.55; C20 1.19 0.82 2.36; H21 2.04 0.14 2.23; C22 -0.18 0.43 1.87; H23 -0.37 -0.74 1.85; C24 -1.24 1.17 2.59; H25 -2.26 0.77 2.55; C26 -1.08 2.63 2.98; H27 -1.31 3.30 2.10; H28 -1.85 2.89 3.72; C29 0.29 2.88 3.52; H30 0.86 3.92 2.42; H31 0.40 3.56 4.37; C32 1.26 1.85 3.37; H33 2.23 1.97 3.86; O34 1.04 4.38 1.46; Ru(s) 1.06 1.31 0.05; Ru(s) -0.33 -1.00 0.00; Ru(s) -0.33 3.72 0.00; Ru(s) 2.42 3.68 0.04; Ru(s) 1.03 6.08 0.04"}}, "notes": ["Ru(PhEt)(chd)* is taken as it lands from the gas, with no full bond from its Ru to the slab. A form with one may be much lower, and may be the one in which it lands on another face.", "Whatever has over nine atoms other than H is in a wider cell than the rest. Each energy is taken against its own cell's clean slab."], "doubts": ["Some of these results are doubtful; see the notes after them."], "notes_on_the_results": {"doubts": ["Ru(cyclo[CH2CHCHCHCHCH])(PhEt)* has a ring that lies on the slab, and holds its Ru by only one carbon, so it's well on the way to splitting."]}, "run_times": ["a search for a fragment's poses with the learned potential PET-MAD (133 atoms): 677 s on 16 vCPUs (AMD EPYC).", "a search for a step's saddles with the learned potential PET-MAD (134 atoms): 2,608 s on 16 vCPUs (AMD EPYC).", "rev-vdW-DF2 search for a saddle and its ends in our DFT code, with the learned potential PET-MAD choosing the steps, 2 runs (134 atoms): 1,794 to 6,209 s each on 16 vCPUs (AMD EPYC).", "rev-vdW-DF2 relaxation of a slab in our DFT code (100 atoms): 82 s on 16 vCPUs (AMD EPYC).", "rev-vdW-DF2 single point on a slab in our DFT code, with a search for lower electronic states, 2 runs (100 atoms): 43 to 1,062 s each on 16 vCPUs (AMD EPYC).", "r²SCAN+rVV10 single point on a slab in our DFT code, with a search for lower electronic states, 2 runs (100 to 134 atoms): 330 to 431 s each on 16 vCPUs (AMD EPYC).", "optB88-vdW single point on a slab in our DFT code, with a search for lower electronic states, 2 runs (100 to 134 atoms): 94 to 134 s each on 16 vCPUs (AMD EPYC).", "RPBE single point on a slab in our DFT code, with a search for lower electronic states, 2 runs (100 to 134 atoms): 73 to 134 s each on 16 vCPUs (AMD EPYC).", "searches for saddles and their ends with a learned potential, and not DFT (134 atoms): 33 s on one shared H100.", "rev-vdW-DF2 single point on a slab in our DFT code, with a search for lower electronic states (134 atoms): 380 s on 32 vCPUs (AMD EPYC).", "a run of our DFT code that needed more memory, 6 runs (134 atoms): 235 to 1,319 s each on 16 vCPUs (AMD EPYC).", "rev-vdW-DF2 force constants of an adsorbate by finite differences in our DFT code, 6 runs (134 atoms): 1,459 to 3,453 s each on 32 vCPUs (AMD EPYC, Intel Xeon)."]}